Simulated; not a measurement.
{"fragment": "cyclo[C(CHCH)CHCHCHCHCH]", "formula": "C8H7", "face": "Ru(10-11)", "about": "Part of a network of reactions for the thermal atomic layer deposition of Ru on itself. The slab was cut from the crystal at rev-vdW-DF2's lattice (a = 2.711, c = 4.276 Å), and is 6.5 Å thick, with its lowest 50% of atoms held. In rev-vdW-DF2 its surface energy is 10% above that of the lowest face that was tried, (0001). In rev-vdW-DF2's tests of this slab with Cl, CO and an adatom, a finer k-mesh than the energies' moved an energy of adsorption by up to 0.02 eV (1.0%), a wider cell (where the site was the same) by 0.008 eV (0.4%), and more held layers by 0.09 eV (4.8%), where the percentages are of those energies' mean size.", "method": "Plane-wave PAW DFT. rev-vdW-DF2 made the structures and vibrations, from starts that learned potentials proposed, and r²SCAN+rVV10, optB88-vdW and RPBE are single points on those structures. optB88-vdW is close kin to rev-vdW-DF2, so their agreement shows little, and RPBE has no dispersion, so it binds large fragments too weakly. A star marks what is adsorbed. Each fragment is alone in its cell on a clean face, where a film that grows is crowded and rough. Energies are electronic, with no zero-point energy unless they say so. The slab is Ru56, with its lowest 28 atoms held, in a cell of 0.93 nm² by 22.5 Å, with a dipole correction. Its k-mesh is 2×2 shifted for structures and 3×3 for energies, which are extrapolated from a Gaussian smearing of 0.2 eV. Each energy had a search for lower electronic states. rev-vdW-DF2's also tested for a magnet, and the other methods have spin only where it found one. Free molecules and solids were relaxed in rev-vdW-DF2 too, in cells and meshes of their own, and each method has one cutoff for them and the slab. Atoms count as bonded within 1.22 times the sum of their covalent radii plus 0.1 Å, and hollows of different stacking aren't told apart. Wavenumbers are with the slab held still, so by the reduced mass the stretch of a bond to one of its atoms is too low, by up to about half where that atom is much the lighter.", "search": "The learned potential PET-MAD relaxed 112 starts, which were made by docking it at random sites. It then tried 96 changes to the lowest. Another learned potential relaxed 144 more starts. DFT relaxed 5 of the proposed structures.", "known_errors": ["Against 9 binding energies of H, O and small molecules on Ru, Rh and Ir, derived from measurements, the mean absolute error was 0.33 eV (29% of the mean size) in rev-vdW-DF2, 0.49 (43%) in r²SCAN+rVV10, 0.33 (29%) in optB88-vdW and 0.29 (25%) in RPBE. In rev-vdW-DF2, all of them were too strong. RPBE's error is mostly that of NH₃ and two alkanes, which it binds too weakly or not at all. In rev-vdW-DF2, 7 differences between them of over 0.2 eV (0.61 on average) were 25% off, and 100% had the right sign. So rev-vdW-DF2 missed our pass mark (0.2 eV and 25%, with differences under 50% off and 85% right in sign). Trends between faces are barely tested. No measured case had a halogen, a precursor or a large ligand, or was on Mo or a compound.", "A random 75 early fragments were searched again, about three times as hard and from another seed. In rev-vdW-DF2 that found a state over 0.1 eV lower (3% of a mean formation energy) in 6 of them, by at most 0.8 eV. The larger ones among them had had about 50 to 65 starts on PET-MAD, where later ones have 112."], "first_starts_that_became_something_else_on_PET-MAD": {"cyclo[C(CHCH)CCHCHCHCH]* + H*": 7, "cyclo[C(CCH)CHCHCHCHCH]* + H*": 4, "cyclo[C(CHC)CHCHCHCHCH]* + H*": 2, "cyclo[C(CHCH)CHCCHCHCH]* + H*": 2, "others": 5}, "formation_energy_eV": {"reaction": "8 CH4(g) → cyclo[C(CHCH)CHCHCHCHCH]* + 12.5 H2(g)", "rev-vdW-DF2": 5.31, "r²SCAN+rVV10": 6.08, "optB88-vdW": 5.48, "RPBE": 8.46, "range": "3.15 eV, 50% of their mean size (0.77 eV without RPBE)", "signs": "agree"}, "in_rev-vdW-DF2": {"bonded": "C to 2 Ru; C to 1 Ru (×7)", "bonds_to_the_slab_Å": {"C1–Ru(s)": [2.06, 2.18], "C3–Ru(s)": [2.16], "C5–Ru(s)": [2.52], "C6–Ru(s)": [2.18], "C8–Ru(s)": [2.24], "C10–Ru(s)": [2.38], "C12–Ru(s)": [2.15], "C14–Ru(s)": [2.2]}, "own_bonds_Å": {"C1–C3": 1.43, "C3–C5": 1.46, "C5–C6": 1.46, "C6–C8": 1.46, "C8–C10": 1.44, "C10–C12": 1.45, "C5–C14": 1.44, "C12–C14": 1.46}, "bader_charge_e": -0.8, "bader_charges_e": {"C1": -0.33, "C3": -0.12, "C5": -0.06, "C6": -0.12, "C8": -0.11, "C10": -0.12, "C12": -0.12, "C14": -0.11}, "work_function_eV": {"clean": 5.2, "with_it": 4.22}, "d_band_centre_of_the_bonded_atoms_when_clean_eV": -1.38, "largest_move_of_a_slab_atom_Å": 0.15, "wavenumbers_cm-1": "76 99 173 270 281 331 361 421 438 465 487 490 555 586 609 722 742 755 766 812 823 850 856 893 954 963 1042 1092 1112 1145 1185 1240 1314 1320 1353 1364 1395 1412 2957 2994 3006 3013 3046 3049 3085", "poses_and_their_eV_above_it_on_the_structures_mesh": [["C to 2 Ru; C to 1 Ru (×7)", 0.0], ["C to 3 Ru; C to 1 Ru (×6); C to 2 Ru", 0.04], ["C to 3 Ru; C to 1 Ru (×5); C to 2 Ru (×2)", 0.04], ["C to 3 Ru; C to 1 Ru (×6)", 0.06], ["C to 2 Ru (×5); C to 1 Ru (×3)", 0.19]], "structure_Å": "C1 0.00 0.00 1.61; H2 0.99 0.12 2.08; C3 -0.78 -1.09 2.12; H4 -0.31 -1.79 2.83; C5 -2.21 -1.24 1.92; C6 -2.79 -2.58 1.93; H7 -2.16 -3.37 2.36; C8 -4.24 -2.73 2.06; H9 -4.59 -3.66 2.53; C10 -5.08 -1.57 2.14; H11 -6.06 -1.68 2.61; C12 -4.51 -0.24 2.06; H13 -5.04 0.56 2.61; C14 -3.06 -0.08 1.92; H15 -2.62 0.84 2.31; Ru(s) -0.43 1.33 0.10; Ru(s) -0.34 -1.48 0.04; Ru(s) -2.71 -0.05 -0.25; Ru(s) -2.69 -2.81 -0.24; Ru(s) -5.35 -2.80 0.12; Ru(s) -5.35 -0.05 0.09"}, "run_times": ["a search for a fragment's poses with the learned potential PET-MAD (71 atoms): 743 s on 16 vCPUs (Intel Xeon).", "relaxations with a learned potential, and not DFT (71 atoms): 25 s on one shared H100.", "rev-vdW-DF2 relaxation of a slab, 6 runs (56 to 71 atoms): 27 to 137 s each on 16 vCPUs (AMD EPYC, Intel Xeon).", "rev-vdW-DF2 single point on a slab, with a search for lower electronic states, 4 runs (56 to 71 atoms): 19 to 440 s each on 16 vCPUs (AMD EPYC, Intel Xeon).", "r²SCAN+rVV10 single point on a slab, with a search for lower electronic states, 2 runs (56 to 71 atoms): 91 to 134 s each on 16 vCPUs (AMD EPYC).", "optB88-vdW single point on a slab, with a search for lower electronic states, 2 runs (56 to 71 atoms): 45 to 63 s each on 16 vCPUs (AMD EPYC).", "RPBE single point on a slab, with a search for lower electronic states, 2 runs (56 to 71 atoms): 65 to 127 s each on 16 vCPUs (Intel Xeon).", "rev-vdW-DF2 force constants of an adsorbate by finite differences in the DFT code, 3 runs (71 atoms): 250 to 696 s each on 16 vCPUs (AMD EPYC, Intel Xeon)."]}